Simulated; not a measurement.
{"guest": "Ru", "face": "tetragonal MoSi₂(110)", "about": "Ru in place of Si, from the face inwards. That bears on whether it gathers at the face of a growing film of MoSi2, or is buried in it. The face was cut from the crystal with a = 3.22, c = 7.87 Å, with Mo and Si outermost.", "method": "Plane-wave PAW DFT in VASP 6.6.1, with its usual datasets at 450 eV. rev-vdW-DF2 made the structures, from the proposals of the learned potential PET-MAD. RPBE, BEEF-vdW and r²SCAN+rVV10 are single points on those, with all lengths scaled to each one's own lattice. The face is an ideal one, in a small cell with no other defect, and energies are electronic unless they say otherwise. The slab is Mo18Si36, 11.4 Å thick with its lowest 18 atoms held, in a cell of 0.54 nm² by 24.9 Å. Its k-mesh is 3×3 for structures and 5×5 for energies, which are extrapolated from a Gaussian smearing of 0.2 eV, and have a dipole correction. The slab's runs have no spin, and each state was tested for a magnet from one start in rev-vdW-DF2. Against rev-vdW-DF2's, lengths are +0.5% in RPBE, +0.0% in BEEF-vdW, -0.5% in r²SCAN+rVV10. The guest is counted from solid Ru, and the atom that it replaces from solid Si, which needn't be in equilibrium with this compound.", "search": "One Si atom was replaced in each of 3 of its planes. At each site, PET-MAD relaxed 32 starts up to 1.5 Å off the site, and DFT the lowest one or two that stayed within 2.4 Å of it and left the other atoms on theirs. Any structure in which whole planes of the film had slid was set aside, even if lower, since these values are for the unfaulted film. The guest may be lower between the atoms, on top of the face, or where a neighbour has filled the site, none of which is sought here, and nor is any barrier.", "known_errors": ["Our check against measurements, mostly quoted ones, had only lone atoms in pure metals, with no halogen and only two on a lattice site. It added the interstitials' zero-point energies. For the deepest H's energy against the enthalpy of solution in the bulk, in 14 cases (H), rev-vdW-DF2 was off by a mean 0.11 eV (24% of their mean size), and by 21% in the changes between them, which met our mark. The first figure is 42% in RPBE, 52% in BEEF-vdW and 23% in r²SCAN+rVV10. For the face's state against the deepest, beside the enthalpy of segregation, in 15 cases (C, S, Si and H), rev-vdW-DF2 was off by a mean 0.29 eV (23% of their mean size), and by 56% in the changes between them, which missed our mark. The first figure is 25% in RPBE, 25% in BEEF-vdW and 30% in r²SCAN+rVV10. Those on a lattice site were off by 0.70 eV (50%) and 0.75 eV (79%), against measurements that we had marked beforehand as weak.", "In random samples, the differences between a case's states and tops moved by a mean 0.01 eV (1% of their mean size) and at most 0.10 eV, in 174 cases, with two more k-points each way in rev-vdW-DF2. Lone atoms' formation energies then moved by a mean 0.01 eV (1% of their mean size) and at most 0.14 eV, in 171 cases. The Bader charges' grid wasn't tested.", "Our DFT code, a second code with its own datasets, differed on the energies between states and tops by a mean 0.02 eV (1% of their mean size) and at most 0.14 eV, in 122 cases, and in r²SCAN+rVV10 by a mean 0.02 eV (1% of their mean size) and at most 0.15 eV, in 122 cases. It didn't repeat the formation energies.", "On lattice sites, a larger slab moved those differences in rev-vdW-DF2 by a mean 0.11 eV (13% of their mean size) and at most 0.53 eV, in 18 cases, and the formation energies by a mean 0.09 eV (5% of their mean size) and at most 0.59 eV, in 20 cases.", "Between the atoms, a larger slab moved those differences in rev-vdW-DF2 by a mean 0.08 eV (4% of their mean size) and at most 0.37 eV, in 9 cases, and the formation energies by a mean 0.05 eV (4% of their mean size) and at most 0.20 eV, in 9 cases.", "With three times the starts, on the same potential, 1 of 119 states and 1 of 15 tops were new or over 0.05 eV lower."], "sites": [{"site_under_the_outermost_atoms_Å": 0.0, "the_guest_lies": "in the site", "formation_energy_eV": {"rev-vdW-DF2": 0.21, "RPBE": 0.11, "BEEF-vdW": 0.1, "r²SCAN+rVV10": 0.27, "range": "0.17 eV, 99% of their mean size", "signs": "agree"}, "energy_over_that_at_4.5_Å_eV": {"rev-vdW-DF2": -2.92, "RPBE": -2.96, "BEEF-vdW": -3.03, "r²SCAN+rVV10": -3.19, "range": "0.27 eV, 9% of their mean size", "signs": "agree"}, "in_rev-vdW-DF2": {"move_off_the_site_Å": 0.18, "height_over_the_clean_face's_outermost_atoms_Å": 0.18, "nearest_neighbours_Å": {"Mo": [2.58, 2.58, 2.61, 2.78], "Si": [2.59, 2.65, 2.65, 2.71]}, "bader_charge_e": -0.38, "largest_move_of_a_film_atom_Å": 0.08, "it_and_its_neighbours_Å": "Ru 0.00 0.00 0.18; Mo -1.29 -2.21 -0.14; Mo 2.56 0.01 -0.14; Si 1.29 -2.24 0.05; Mo -1.29 2.25 -0.08; Si -2.65 0.03 0.07; Si 1.30 2.31 0.07; Si -0.65 1.12 -2.21; Mo 0.65 -1.13 -2.28"}}, {"site_under_the_outermost_atoms_Å": 2.3, "the_guest_lies": "in the site", "formation_energy_eV": {"rev-vdW-DF2": 2.33, "RPBE": 2.3, "BEEF-vdW": 2.37, "r²SCAN+rVV10": 2.64, "range": "0.34 eV, 14% of their mean size", "signs": "agree"}, "energy_over_that_at_4.5_Å_eV": {"rev-vdW-DF2": -0.79, "RPBE": -0.77, "BEEF-vdW": -0.76, "r²SCAN+rVV10": -0.82, "range": "0.06 eV, 8% of their mean size", "signs": "agree"}, "in_rev-vdW-DF2": {"move_off_the_site_Å": 0.21, "height_over_the_clean_face's_outermost_atoms_Å": -2.1, "nearest_neighbours_Å": {"Mo": [2.45, 2.52, 2.73, 2.73, 2.83], "Si": [2.56, 2.56, 2.58, 2.7, 2.71]}, "bader_charge_e": -0.47, "largest_move_of_a_film_atom_Å": 0.16, "it_and_its_neighbours_Å": "Ru 0.00 0.00 -2.10; Mo 0.71 -1.24 -0.12; Mo -1.26 2.18 -2.28; Si 1.39 2.14 -2.27; Si -2.55 -0.13 -2.27; Si -0.62 1.07 0.16; Si -0.59 1.02 -4.54; Si 1.35 -2.34 -2.29; Mo 2.72 -0.13 -2.32; Mo -1.25 -2.42 -2.32; Mo 0.71 -1.24 -4.55"}}, {"site_under_the_outermost_atoms_Å": 4.5, "the_guest_lies": "in the site", "formation_energy_eV": {"rev-vdW-DF2": 3.12, "RPBE": 3.07, "BEEF-vdW": 3.13, "r²SCAN+rVV10": 3.46, "range": "0.39 eV, 12% of their mean size", "signs": "agree"}, "in_rev-vdW-DF2": {"move_off_the_site_Å": 0.17, "height_over_the_clean_face's_outermost_atoms_Å": -4.48, "nearest_neighbours_Å": {"Mo": [2.51, 2.66, 2.73, 2.73, 2.75], "Si": [2.54, 2.54, 2.57, 2.6, 2.69]}, "bader_charge_e": -0.48, "largest_move_of_a_film_atom_Å": 0.07, "it_and_its_neighbours_Å": "Ru 0.00 0.00 -4.48; Mo -1.26 2.18 -4.55; Si -2.54 -0.13 -4.54; Si 1.38 2.13 -4.54; Si -0.59 1.02 -2.20; Si -0.58 1.01 -6.81; Mo 0.74 -1.28 -2.27; Si 1.34 -2.33 -4.54; Mo -1.26 -2.42 -4.55; Mo 2.73 -0.13 -4.55; Mo 0.72 -1.25 -6.83"}}], "run_times": ["rev-vdW-DF2 single points on a crystal at several volumes in VASP, 3 runs (2 to 3 atoms): 370 to 444 s each on 16 vCPUs (AMD EPYC).", "RPBE single points on a crystal at several volumes in VASP, 3 runs (2 to 3 atoms): 23 to 72 s each on 16 vCPUs (AMD EPYC).", "BEEF-vdW single points on a crystal at several volumes in VASP, 3 runs (2 to 3 atoms): 384 to 454 s each on 16 vCPUs (AMD EPYC).", "r²SCAN+rVV10 single points on a crystal at several volumes in VASP, 3 runs (2 to 3 atoms): 132 to 568 s each on 16 vCPUs (AMD EPYC).", "a search with the learned potential PET-MAD, 4 runs (54 atoms): 31 to 50 s each on 16 vCPUs (AMD EPYC).", "rev-vdW-DF2 relaxation of a slab in VASP, with the learned potential PET-MAD choosing the steps, 5 runs (54 atoms): 353 to 539 s each on 16 vCPUs (AMD EPYC, Intel Xeon).", "rev-vdW-DF2 single point on a slab in VASP, with Bader's charges by critic2, 4 runs (54 atoms): 416 to 612 s each on 16 vCPUs (AMD EPYC, Intel Xeon).", "RPBE, BEEF-vdW and r²SCAN+rVV10 single points on a slab in VASP, 4 runs (54 atoms): 1,807 to 2,246 s each on 16 vCPUs (AMD EPYC, Intel Xeon).", "rev-vdW-DF2 test for spin in VASP, 4 runs (54 atoms): 1,338 to 5,185 s each on 16 vCPUs (AMD EPYC)."]}